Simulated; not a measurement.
{"formula": "La4Bi2O9", "space_group": "P1", "property": "point defect", "of": {"defect": "interstitial Bi"}, "method": {"name": "HSE06 supercell at one k-point, with the atoms held where r²SCAN left them after a search in PBEsol, and corrected for its size", "program": "VASP 6.6.1, with our DFT code for the band gap and the permittivities, and pydefect 0.10.1 for the correction"}, "notes": ["Charges from +3 to −1 were calculated, in a supercell of 60 atoms whose images lie 10.6 Å apart. There, at one mean-value k-point, away from Γ, VASP relaxed 19 defect structures with PBEsol, and then, with r²SCAN, the best at each charge that the defect held. A relaxation stops, often at its first step in the second functional, once it is predicted to gain under 4 meV more in the first or 8 meV in the second, and that gain is counted. One that runs out of steps may have up to 50 meV left. The size correction (after Kumagai and Oba) uses a static permittivity of 11 to 25 by axis.", "In such a compound of Bi, HSE06's gap may be too wide as well as too narrow, and the levels' depths err with it.", "The remaining notes are on the crystal's structure and ground state.", "With spin–orbit coupling a gap in r²SCAN is usually too narrow, so it needn't be nearer the real one than the gap without."], "caution": "Some of these results are doubtful; see the notes after them.", "structure": {"cell": {"a": 5.815, "b": 5.842, "c": 9.325, "alpha": 108.78, "beta": 93.94, "gamma": 92.45}, "sites": [["La", "1a", 0, 0, 0], ["La", "1a", 0.0092, 0.3597, 0.723], ["La", "1a", 0.0465, 0.6783, 0.3611], ["La", "1a", 0.5638, 0.4941, 0.0176], ["Bi", "1a", 0.4609, 0.8434, 0.7441], ["Bi", "1a", 0.6219, 0.0811, 0.3179], ["O", "1a", 0.1668, 0.598, 0.5796], ["O", "1a", 0.2702, 0.1703, 0.8591], ["O", "1a", 0.2928, 0.7077, 0.9003], ["O", "1a", 0.3832, 0.7468, 0.2599], ["O", "1a", 0.7608, 0.6578, 0.844], ["O", "1a", 0.7666, 0.1747, 0.8648], ["O", "1a", 0.8241, 0.8332, 0.1748], ["O", "1a", 0.837, 0.3302, 0.2028], ["O", "1a", 0.8519, 0.0498, 0.4926]], "relaxed_in": "r²SCAN", "starting_structure": "a calculated one from the Materials Project"}, "values": {"host_band_gap_eV": 3.61, "stable_charges": [3, 1, -1], "further_charges_may_be_stable": true, "transition_levels": [{"charges": "+3/+1", "above_valence_band_eV": 1.36, "below_conduction_band_eV": 2.24}, {"charges": "+1/-1", "above_valence_band_eV": 2.35, "below_conduction_band_eV": 1.25}]}, "ground_state": {"method": "r²SCAN", "program": "our DFT code", "energy_above_hull_meV_per_atom": 96, "magnetic_order": "none"}, "notes_on_the_results": {"notes": ["VASP then ran HSE06 on five of the defect's structures and on the perfect cell, with the atoms held. Those are the states that were stable in r²SCAN or might become so, and the hybrid hasn't tested any other charge. The valence-band top is the perfect cell's highest level, moved by r²SCAN's step from its k-point to the true top, and the gap of 3.6 eV is HSE06's by our DFT code. These values leave out spin–orbit coupling, which narrows the ground state's gap by 0.13 eV.", "As the Fermi level rises through the gap, the defect's charge goes from +3 to +1, then −1. (+3/+1) lies 1.36 eV above the valence-band top and 2.24 eV below the conduction-band bottom. It takes more than one electron at once, but there the charge +2 lies 0.00 eV higher, so near that a negative U isn't shown. (+1/−1) lies 2.35 eV above the valence-band top and 1.25 eV below the conduction-band bottom. It takes more than one electron at once (negative U), and there the charge 0 lies 0.41 eV higher.", "Counting from the valence-band top, the study from r²SCAN's energies, in the same gap, has (+3/+1) at 1.35 eV; (+1/−1) at 2.24 eV.", "At a charge of +3, it has 3 O at 2.07 to 2.23 Å, and one La atom has moved 2.4 Å away from it. At a charge of +1, it has 2 O at 2.17 to 2.21 Å, and one O atom has moved 2.0 Å off its site. At a charge of −1, it has 1 O at 2.27 Å, and one O atom has moved 1.1 Å away from it.", "Much of the conduction-band bottom lies on La, whose 4f levels r²SCAN misplaces, so the defect's levels are less sure than usual. The search stops at a charge of +3, though the defect has more electrons to lose. So a level may be missing where the Fermi level is low.", "Only its likeliest places were calculated, so a lower one may have been missed. At a charge of +3 it has pushed one La so far that it may have taken that atom's site, and left that atom as the interstitial. The two may then cost less apart. Only the nearest neighbours are listed, so longer bonds may be left out.", "The remaining notes are on the crystal's structure and ground state.", "The crystal's relaxation moved far from the starting structure.", "Without spin–orbit coupling, a wide gap in r²SCAN of an oxide of Bi is typically within about 10% of the measured edge of absorption."], "on_the_method": {"known_error": "This sort of defect wasn't checked systematically, but donors' levels deeper than 0.1 eV were 0.3 eV from measured ones on average, and anion vacancies' 0.5 eV."}}, "run_times": {"this_property": ["Our DFT code, r²SCAN single point (15 atoms, 36 k-points): 20 s on 4 vCPUs (Intel Xeon 6975P-C).", "Our DFT code, HSE06 single point with band energies (15 atoms, 36 k-points, bands at 3 k-points): 2.9 min on 16 vCPUs (AMD EPYC).", "Our DFT code, r²SCAN single point with band energies (15 atoms, 75 k-points, bands at 4 k-points): 68 s on 4 vCPUs (Intel Xeon Platinum 8124M).", "Our DFT code, r²SCAN DFPT Γ-point phonons, permittivity and Born charges with their ground state (15 atoms, 36 k-points, further k-points of its own for the field's response): 65 s on 16 vCPUs (AMD EPYC).", "pydefect, finite-size charge corrections, 25 runs: 2 to 7 s each on 4 vCPUs, summing to 66 s.", "Its runs, timed or not, include those on the perfect crystal, and the semilocal search for the defect's structures."]}}